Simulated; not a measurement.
{"formula": "CsCuZrTeSe2", "space_group": "Cmcm", "property": "Bader charges", "method": {"name": "r²SCAN+rVV10, with Bader's analysis of the density", "program": "our DFT code", "known_error": "In our tests on over 100 crystals, our DFT code's and VASP's mean charges of an element differed by 0.01 e in the median, and by about 0.3 e at most, in perchlorates, where our DFT code's match a calculation with all the electrons."}, "notes": ["A Bader charge is not an oxidation state: in a salt it's usually smaller, and in an alloy it also counts how the atoms share the space.", "Our own script averages the atoms' charges, and gives any maximum of the density on a bond between two like atoms of a non-metal or metalloid to those atoms.", "The values leave out spin–orbit coupling.", "The remaining notes are on the crystal's structure and ground state.", "r²SCAN+rVV10 puts Cu's and Ag's filled d levels too high, so such a compound's gap is typically 0.6 to 1.1 eV too narrow, and can close."], "structure": {"cell": {"a": 3.964, "b": 16.578, "c": 10.603}, "sites": [["Cs", "4c", 0, 0.2368, 0.25], ["Cu", "4c", 0, 0.528, 0.25], ["Zr", "4a", 0, 0, 0], ["Te", "4c", 0, 0.9274, 0.25], ["Se", "8f", 0, 0.3937, 0.5587]], "relaxed_in": "r²SCAN+rVV10", "starting_structure": "a calculated one from the Open Quantum Materials Database"}, "values": {"mean_charges_e": {"Cs": 0.79, "Cu": 0.25, "Zr": 1.96, "Te": -0.84, "Se": -1.08}, "mean_basin_volumes_Å3": {"Cs": 37.7, "Cu": 14.5, "Zr": 14.0, "Te": 36.8, "Se": 35.2}}, "ground_state": {"method": "r²SCAN+rVV10", "program": "our DFT code", "energy_above_hull_meV_per_atom": 22, "magnetic_order": "none"}, "notes_on_the_results": {"notes": ["The remaining notes are on the crystal's structure and ground state.", "Spin–orbit coupling takes the ground state's density of states at the Fermi level from 0.00 to 0.03 per eV per atom."]}, "run_times": {"this_property": ["Our DFT code, r²SCAN+rVV10 single point with Bader charges (12 atoms, 270 k-points): 41 s on 16 vCPUs (Intel Xeon)."]}}